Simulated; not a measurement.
{"fragment": "NiCl", "formula": "NiCl", "covered_by": "Ni*, 24 in the cell, or 22.9 a nm²", "face": "δ-Ni₂Si(100)", "about": "Part of a network of reactions for the thermal atomic layer deposition of Ni2Si on itself. The slab was cut from the crystal at rev-vdW-DF2's lattice (a = 5.016, b = 3.715, c = 7.040 Å), and is 6.9 Å thick, with its lowest 44% of atoms held and Ni outermost. In rev-vdW-DF2 it had the lowest surface energy, by only 1 to 3%, of 57 endings of 9 low-index faces that aren't polar, each in its smallest cell, at chemical potentials midway between those of the film's equilibria with its two neighbouring solids. In rev-vdW-DF2's tests of this slab with Cl, CO and an adatom, a finer k-mesh than the energies' moved an energy of adsorption by up to 0.007 eV (0.5%), a wider cell (where the site was the same) by 0.009 eV (0.7%), and more held layers by 0.07 eV (5.0%), where the percentages are of those energies' mean size. The film is taken to be this form of the crystal, though it may grow in another, or be amorphous.", "method": "Plane-wave PAW DFT in our DFT code. rev-vdW-DF2 made the structures and vibrations, from starts that learned potentials proposed, and r²SCAN+rVV10, optB88-vdW and RPBE are single points on those structures. optB88-vdW is close kin to rev-vdW-DF2, so their agreement shows little. RPBE has no dispersion, so it binds large fragments too weakly, to the slab and to each other. A star marks what is adsorbed. Energies are electronic, with no zero-point energy unless they say so. PET-MAD ran with D3 dispersion. The slab is Ni48Si24, with its lowest 32 atoms held, in a cell of 1.05 nm² by 25 Å, with a dipole correction. Its k-mesh is 2×2 shifted for structures and 3×3 for energies, which are extrapolated from a Gaussian smearing of 0.2 eV. Each energy had a search for lower electronic states. rev-vdW-DF2's also tested for a magnet, and the other methods have spin only where it found one. In a bond or a structure the slab's atoms are marked (s) and the layer's (l), and z is from the slab's highest atom under the layer alone. Atoms count as bonded within 1.22 times the sum of their covalent radii plus 0.1 Å, and hollows of different stacking aren't told apart. Wavenumbers are with the slab held still, so by the reduced mass the stretch of a bond to one of its atoms is too low, by up to about half where that atom is much the lighter. The layer is held still too, so the stretch of a heavy atom's bond to one of its light atoms can be several times too low. The layer serves as the surface. Its atoms stay near their places in the lowest arrangement found in which all touch the slab, and none of the slab's moves by over about 1.8 Å. Each energy is taken against that layer alone. Whatever the equation names is added to the whole layer. Whether such a layer would form, or last at a process's temperature, isn't tested here.", "the_layer_alone_in_rev-vdW-DF2": {"copies_by_their_bonds": {"Ni to 1 Ni": 8, "Ni to 3 Ni and 2 Si": 4, "Ni to 3 Ni": 4, "Ni to 1 Ni and 1 Si": 4, "Ni to 4 Ni and 1 Si": 4}, "contacts_of_bonding_length_between_copies": {"Ni–Ni": 72}}, "known_errors": ["Against 9 binding energies of H, O and small molecules on Ru, Rh and Ir, derived from measurements, the mean absolute error was 0.33 eV (29% of the mean size) in rev-vdW-DF2, 0.49 (43%) in r²SCAN+rVV10, 0.33 (29%) in optB88-vdW and 0.29 (25%) in RPBE. In rev-vdW-DF2, all of them were too strong. RPBE's error is mostly that of NH₃ and two alkanes, which it binds too weakly or not at all. In rev-vdW-DF2, 7 differences between them of over 0.2 eV (0.61 on average) were 25% off, and 100% had the right sign. So rev-vdW-DF2 missed our pass mark (0.2 eV and 25%, with differences under 50% off and 85% right in sign). Trends between faces are barely tested. No measured case had a halogen, a precursor or a large ligand, or was on Mo or a compound.", "In all 26 whole reactions that were checked against tabulated enthalpies (of metal halides, carbonyls and RuO₄), all four methods put the way from the gaseous precursor to the film too far uphill, by a mean 1.6 to 1.9 eV a molecule (47% to 57% of the mean size). Their spread doesn't show this error, and how it's shared among the steps is unknown.", "That check is of clean faces. Among spectators only two values were checked, water's binding among O on Ru and CO's barrier to burning among O on Rh (with 0.44 of a layer, against the measured 0.5), and the mean absolute error was 0.18 eV (20% of the mean size) in rev-vdW-DF2, 0.33 (37%) in r²SCAN+rVV10, 0.18 (21%) in optB88-vdW and 0.27 (30%) in RPBE. These are too few for a pass.", "A lower arrangement may exist. A fragment that is no step's reactant has seldom had such a start.", "Of 161 random states and tops on covered faces, a search twice as long from another seed found one lower by over 0.1 eV for 29 (18%), by 1.12 eV at most, and only a higher one for 25. It found one for 1 of the 2 that had none.", "In 14 random cases with no spin in the narrower cells, VASP's r²SCAN+rVV10 gave the saddles' heights over their two ends within 0.008 eV of this program's on average (1.0% of their mean size), and 0.04 eV at worst."], "search": "The learned potential PET-MAD relaxed 40 starts, and then 16 changes to the lowest. Another learned potential relaxed the lowest again, with more starts. DFT relaxed 5 of the proposed structures.", "reaction": "Ni(solid) + HCl(g) → NiCl* + 0.5 H2(g)", "its_energy_eV": {"covered": {"rev-vdW-DF2": -1.44, "r²SCAN+rVV10": -1.68, "optB88-vdW": -1.5, "RPBE": -1.09, "range": "0.59 eV, 41% of their mean size (0.24 eV without RPBE)", "signs": "agree"}, "clean": {"rev-vdW-DF2": -1.35, "r²SCAN+rVV10": -1.45, "optB88-vdW": -1.34, "RPBE": -1.02}}, "rise_from_the_clean_face_eV": {"rev-vdW-DF2": -0.09, "r²SCAN+rVV10": -0.23, "optB88-vdW": -0.16, "RPBE": -0.06, "range": "0.17 eV, 126% of their mean size (0.14 eV without RPBE)", "signs": "agree"}, "in_rev-vdW-DF2": {"bonded": "Ni to 6 Ni; Cl to 1 Ni", "bonded_on_the_clean_face": "Ni to 2 Ni and 2 Si; Cl to 2 Ni", "bonds_to_the_slab_Å": {"Ni1–Ni(l)": [2.37, 2.38, 2.43, 2.46, 2.49, 2.56], "Cl2–Ni(l)": [2.21]}, "own_bonds_Å": {"Ni1–Cl2": 2.19}, "bader_charge_e": -0.29, "bader_charges_e": {"Ni1": 0.18, "Cl2": -0.48}, "work_function_eV": {"the_layer_alone": 4.95, "with_it": 5.12}, "moment_of_the_cell_μB": {"the_layer_alone": 10.81, "with_it": 11.49}, "wavenumbers_cm-1": "45 104 132 174 198 311", "structure_Å": "Ni1 0.00 0.00 2.85; Cl2 0.42 -1.68 4.19; Ni(l) -0.08 -0.13 0.48; Ni(l) 1.52 1.54 1.48; Ni(l) -0.70 1.98 1.75; Ni(l) 2.08 -0.65 1.70; Ni(l) -2.21 0.28 1.87; Ni(l) 0.50 -2.31 2.07"}, "doubts": ["Some of these results are doubtful; see the notes after them."], "notes_on_the_results": {"doubts": ["NiCl* has a moment in r²SCAN+rVV10 that differs from rev-vdW-DF2's by over 2 μB, so that energy may include the slab's own magnetism.", "The layer alone has a moment in r²SCAN+rVV10 that differs from rev-vdW-DF2's by over 2 μB, so that energy may include the slab's own magnetism."]}, "run_times": ["a search for a fragment's layers with the learned potential PET-MAD (97 atoms): 2,556 s on 16 vCPUs (AMD EPYC).", "anneals by molecular dynamics, and relaxations with a learned potential, and not DFT (96 atoms): 114 s on one shared H100.", "relaxations with a learned potential, and not DFT, 2 runs (96 to 98 atoms): 1 to 10 s each on one shared H100.", "rev-vdW-DF2 relaxation of a slab in our DFT code, 10 runs (96 to 98 atoms): 220 to 463 s each on 16 vCPUs (AMD EPYC, Intel Xeon).", "rev-vdW-DF2 single point on a slab in our DFT code, with a search for lower electronic states, 4 runs (96 to 98 atoms): 286 to 910 s each on 16 vCPUs (AMD EPYC, Intel Xeon).", "a search for a fragment's poses with the learned potential PET-MAD (98 atoms): 258 s on 16 vCPUs (Intel Xeon).", "r²SCAN+rVV10 single point on a slab in our DFT code, with a search for lower electronic states, 2 runs (96 to 98 atoms): 1,243 to 1,419 s each on 16 vCPUs (Intel Xeon).", "optB88-vdW single point on a slab in our DFT code, with a search for lower electronic states, 2 runs (96 to 98 atoms): 284 to 943 s each on 16 vCPUs (AMD EPYC, Intel Xeon).", "RPBE single point on a slab in our DFT code, with a search for lower electronic states, 2 runs (96 to 98 atoms): 274 to 728 s each on 16 vCPUs (AMD EPYC, Intel Xeon).", "rev-vdW-DF2 force constants of an adsorbate by finite differences in our DFT code (98 atoms): 363 s on 16 vCPUs (AMD EPYC)."]}